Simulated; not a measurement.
{"title": "The residual resistivity of Al3Nb (D022) with vacancies on sites of Al, 3.1 for each 100 of all its sites, which is 4% of its Al sites", "composition, at.%": {"Al": 74.2, "Nb": 25.8}, "the perfect crystal": "Al3Nb (D022), I4/mmm (139)", "series": ["The residual resistivity of Al3Nb (D022) with vacancies on sites of Al", "The residual resistivity of Al3Nb (D022) with defects, about 3 for each 100 of all the crystal's sites", "The residual resistivity of aluminides with vacancies on sites of Al, about 3 for each 100 of all the crystal's sites"], "method": "The Kubo–Greenwood formula, summed by our own script on the levels and velocities of plane-wave PAW DFT in VASP 6.6.1, in r²SCAN, PBEsol and LDA, all on structures that PBEsol relaxed at 400 eV on 2×2×2 k-points. Each method has one self-consistent run on each cell, on 8 other inequivalent k-points, at 400 eV, with a Gaussian smearing of 0.1 eV and the PBE PAW datasets Al and Nb_pv. The runs have no spin, and no moments were tried. A periodic cell conducts perfectly by itself, so each one's conductivity, as a mean over directions, was summed with an added scattering rate η of 0.1 to 0.5 eV (a Lorentzian's half width), and fitted to 1/(ρ + aη) + cη. The result is the cells' mean ρ, and the extrapolation is our own. The atoms are at rest, so it leaves out phonons, as well as grain boundaries, surfaces, spin–orbit coupling and localisation beyond the cell.", "structures found by": "Three supercells of different shapes each had 144 Al and 48 Nb sites. In each, 6 random Al atoms were taken out. Each cell was shaken and relaxed on the learned potential PET-MAD, and PBEsol then relaxed its atoms and its cell. The disorder is frozen in, and wasn't annealed. We didn't calculate whether the crystal would hold so much, or would hold it in this form, so a real film may instead have other defects, clusters or a second phase.", "our tests": "We compared about 680 of our results with about 3 defects for each 100 sites, in PBEsol, with the dilute limit by another method and program, which they needn't match exactly. In hosts with ample carriers, about 530 defects with no spin gave a median of 0.99 times that limit, with four fifths between 0.78 and 1.22 times, and all between 0.3 and 2.5. Another 70 weak scatterers, whose limit is under 5 µΩ·cm, gave 0.8 to 2.3 times, and 34 that were run with spin 0.2 to 1.9. In semimetals and other hosts with few carriers, 46 gave 0.1 to 3.3 times. That leaves out the cases that we call unresolved and ten whose guests lay in another place, and no larger amount was compared. The functionals share these errors, so their spread is no bound on them.", "lab check": "This method narrowly passed its lab check on crystals. r²SCAN (or PBEsol, for three with moments) was off by a factor of 1.32 on average, where our limit for passing is 1.35, against the measured residual resistivities of 21 crystals with 2 to 26% of vacancies or solutes. It gave 0.6 to 1.3 times the measured value, but 3.5 times for one nitride whose perfect crystal is unstable. It put in the right order all ten pairs that differ only in amount, and whose measured values differ by over 20%. None had interstitials or exchanged atoms, and none was of NiAl, TiN, Ru, Mo, Rh or Ir.", "doubts": ["Some of these results are doubtful; see the notes after them."], "results": {"r²SCAN": {"the residual resistivity, in µΩ·cm": 162, "the same from each cell alone, µΩ·cm": [168, 168, 150], "the same from η of 0.2 to 0.6 eV, µΩ·cm": 190, "the same for the perfect crystal, which should give zero, µΩ·cm": 36.5, "states at the Fermi level, per eV and atom": 0.37, "the perfect crystal's states there": 0.14}, "PBEsol": {"the residual resistivity, in µΩ·cm": 153, "the same from each cell alone, µΩ·cm": [151, 161, 145], "the same from η of 0.2 to 0.6 eV, µΩ·cm": 182, "the same for the perfect crystal, which should give zero, µΩ·cm": 58.0, "states at the Fermi level, per eV and atom": 0.4, "the perfect crystal's states there": 0.15}, "LDA": {"the residual resistivity, in µΩ·cm": 153, "the same from each cell alone, µΩ·cm": [150, 162, 146], "the same from η of 0.2 to 0.6 eV, µΩ·cm": 183, "the same for the perfect crystal, which should give zero, µΩ·cm": 56.7, "states at the Fermi level, per eV and atom": 0.4, "the perfect crystal's states there": 0.15}}, "the methods' range, as % of their mean": 6, "the resistivity over the number of defects for each 100 of all the sites, µΩ·cm": {"r²SCAN": 52, "PBEsol": 49, "LDA": 49}, "the relaxed cells, in PBEsol": {"density, g/cm³": 4.53, "the perfect crystal's density, g/cm³": 4.6, "swelling over the perfect crystal with as many sites, % by volume (unsure by 0.5 points or more)": -0.4, "the largest principal strain of any cell against the perfect crystal, at equal volumes, % (unsure by up to 2 points)": 0.9, "rms move of the atoms from their sites, Å": 0.06, "shortest and typical distance from an atom of the first element to the nearest of the second, Å": {"Nb–Nb": [3.73, 3.78], "Nb–Al": [2.63, 2.68], "Al–Al": [2.64, 2.69]}}, "the first cell": {"vectors, Å": [[-7.615, 7.609, -8.618], [3.805, 11.411, 8.618], [11.425, 3.803, -8.622]], "atoms, Å": [["Al", 3.82, 11.4, -12.92], ["Al", -5.71, 7.61, -6.46], ["Al", 11.41, 5.71, -6.47], ["Al", -1.9, 9.51, -8.63], ["Al", 0.01, 9.52, -10.77], ["Al", 5.71, 3.81, -2.16], ["Al", -3.8, 7.61, -4.3], ["Al", -1.9, 7.61, -6.47], ["Al", -3.81, 9.51, -6.46], ["Al", 9.51, 9.49, -8.62], ["Al", -0.02, 5.68, -2.16], ["Al", -1.92, 7.58, -2.15], ["Al", 0.01, 7.6, -4.34], ["Al", 2.01, 7.44, -6.55], ["Al", 0.05, 9.47, -6.47], ["Al", 1.92, 9.47, -8.61], ["Al", 3.91, 9.42, -10.76], ["Al", 1.94, 11.38, -10.77], ["Al", 11.43, 7.62, -4.34], ["Al", 1.9, 3.81, 2.15], ["Al", 11.42, 9.51, -6.47], ["Al", 1.89, 5.7, 0.0], ["Al", 3.8, 5.7, -2.16], ["Al", 1.9, 7.6, -2.16], ["Al", 3.8, 7.55, -4.42], ["Al", 5.69, 7.38, -6.47], ["Al", 3.83, 9.45, -6.48], ["Al", 5.72, 9.46, -8.65], ["Al", 7.54, 9.43, -10.77], ["Al", 5.71, 11.39, -10.78], ["Al", -3.81, 11.42, -4.32], ["Al", -1.89, 11.4, -6.46], ["Al", 3.81, 5.73, 2.15], ["Al", -1.9, 13.31, -8.62], ["Al", 0.01, 13.3, -10.77], ["Al", 5.71, 7.59, -2.17], ["Al", 7.61, 7.55, -4.39], ["Al", 9.42, 7.5, -6.49], ["Al", 7.58, 9.44, -6.48], ["Al", 1.9, 13.31, -8.62], ["Al", 3.81, 13.31, -10.77], ["Al", 9.51, 7.61, -2.16], ["Al", 9.52, 13.31, -8.61], ["Al", 0.0, 9.5, -2.15], ["Al", -1.9, 11.41, -2.15], ["Al", 0.0, 11.41, -4.32], ["Al", 1.91, 11.41, -6.46], ["Al", -0.04, 13.36, -6.46], ["Al", 11.42, 11.4, -4.33], ["Al", 2.01, 7.72, 2.15], ["Al", 0.02, 9.52, 2.16], ["Al", 1.96, 9.51, 0.05], ["Al", 3.81, 9.49, -2.17], ["Al", 1.91, 11.41, -2.16], ["Al", 3.81, 11.4, -4.32], ["Al", 5.71, 11.39, -6.47], ["Al", 3.81, 13.31, -6.46], ["Al", 5.71, 13.31, -8.62], ["Al", 7.62, 13.31, -10.77], ["Al", 5.72, 15.22, -10.77], ["Al", 5.71, 17.13, -8.61], ["Al", -3.81, 13.33, -2.16], ["Al", 13.32, 11.42, -2.15], ["Al", 3.8, 7.68, 4.26], ["Al", 5.58, 7.74, 2.16], ["Al", 5.65, 9.51, 0.04], ["Al", 7.6, 9.5, -2.16], ["Al", 5.71, 11.41, -2.16], ["Al", 7.61, 11.4, -4.32], ["Al", 9.51, 11.39, -6.47], ["Al", 7.61, 13.31, -6.46], ["Al", 0.0, 15.22, -4.32], ["Al", 1.9, 15.22, -6.46], ["Al", 7.59, 9.52, 2.16], ["Al", 9.51, 9.51, 0.0], ["Al", 11.42, 9.51, -2.16], ["Al", 9.51, 11.41, -2.16], ["Al", -1.9, 13.32, 0.02], ["Al", 0.0, 13.32, -2.15], ["Al", -1.92, 15.23, -2.15], ["Al", 11.42, 15.25, -4.26], ["Al", 2.04, 11.31, 2.16], ["Al", 0.03, 13.27, 2.16], ["Al", 1.91, 13.32, 0.02], ["Al", 3.82, 13.33, -2.16], ["Al", 1.91, 15.22, -2.15], ["Al", 3.82, 15.23, -4.26], ["Al", 5.72, 15.22, -6.46], ["Al", 3.81, 17.13, -6.45], ["Al", 13.32, 13.33, 0.02], ["Al", 3.78, 9.55, 6.47], ["Al", 13.25, 15.28, -2.16], ["Al", 3.8, 11.36, 4.26], ["Al", 5.59, 11.31, 2.15], ["Al", 3.85, 13.34, 2.14], ["Al", 5.72, 13.35, 0.02], ["Al", 7.62, 13.33, -2.15], ["Al", 5.73, 15.27, -2.09], ["Al", 7.61, 15.22, -4.26], ["Al", 9.52, 15.22, -6.45], ["Al", 7.62, 17.13, -6.44], ["Al", -1.91, 17.12, 0.01], ["Al", 0.0, 17.12, -2.15], ["Al", 5.71, 11.42, 6.46], ["Al", 7.62, 11.43, 4.28], ["Al", 9.51, 11.43, 2.16], ["Al", 7.59, 13.34, 2.14], ["Al", 9.51, 13.32, 0.02], ["Al", 11.42, 13.33, -2.15], ["Al", 9.56, 15.25, -2.16], ["Al", 3.81, 19.03, -4.28], ["Al", 5.7, 19.04, -6.45], ["Al", 11.38, 13.38, 2.16], ["Al", 7.59, 7.58, -12.79], ["Al", 1.9, 15.21, 2.16], ["Al", -3.8, 5.7, -6.45], ["Al", 1.94, 17.12, 0.01], ["Al", 3.84, 17.13, -2.1], ["Al", 1.91, 19.03, -2.15], ["Al", 9.46, 5.7, -8.64], ["Al", -0.02, 1.9, -2.16], ["Al", -1.95, 3.75, -2.15], ["Al", 0.01, 3.8, -4.35], ["Al", 5.81, 15.38, 2.06], ["Al", 0.02, 5.7, -6.52], ["Al", 7.65, 17.16, -2.11], ["Al", 1.93, 7.59, -10.71], ["Al", 7.66, 19.02, -4.21], ["Al", 9.52, 19.02, -6.45], ["Al", 7.59, 20.95, -6.45], ["Al", 1.9, 1.9, -0.01], ["Al", 3.81, 1.92, -2.17], ["Al", 1.9, 3.8, -2.17], ["Al", 3.8, 3.85, -4.44], ["Al", 5.67, 4.01, -6.5], ["Al", 5.7, 5.71, -8.7], ["Al", 7.62, 3.85, -4.4], ["Al", 9.44, 3.9, -6.47], ["Nb", 11.42, 3.82, -8.61], ["Nb", 5.71, 1.92, -4.3], ["Nb", -3.8, 7.61, -8.61], ["Nb", -1.9, 5.71, -4.32], ["Nb", -0.02, 7.63, -8.62], ["Nb", 1.91, 9.52, -12.93], ["Nb", 0.0, 3.79, 0.0], ["Nb", 1.87, 5.7, -4.3], ["Nb", 3.84, 7.63, -8.63], ["Nb", 5.73, 9.53, -12.97], ["Nb", -3.81, 11.41, -8.61], ["Nb", 5.71, 5.7, -4.24], ["Nb", 7.61, 7.6, -8.65], ["Nb", 1.95, 13.31, -12.89], ["Nb", -1.91, 9.51, -4.31], ["Nb", 0.01, 11.41, -8.61], ["Nb", 0.0, 7.61, 0.0], ["Nb", 1.9, 9.51, -4.31], ["Nb", 3.82, 11.41, -8.61], ["Nb", 5.72, 13.32, -12.93], ["Nb", -5.7, 13.32, -4.3], ["Nb", 3.8, 7.57, -0.05], ["Nb", 5.71, 9.49, -4.32], ["Nb", 7.61, 11.41, -8.62], ["Nb", 7.61, 7.62, 0.0], ["Nb", 9.51, 9.5, -4.31], ["Nb", -1.91, 13.33, -4.3], ["Nb", 0.01, 11.4, -0.01], ["Nb", 1.91, 13.32, -4.32], ["Nb", 3.81, 15.22, -8.61], ["Nb", 1.85, 9.52, 4.36], ["Nb", 3.81, 11.45, -0.06], ["Nb", 5.71, 13.31, -4.32], ["Nb", 7.62, 15.21, -8.62], ["Nb", -1.86, 17.13, -4.25], ["Nb", 7.6, 11.4, -0.01], ["Nb", 9.52, 13.3, -4.32], ["Nb", 3.8, 19.02, -8.61], ["Nb", 0.0, 15.22, 0.01], ["Nb", 1.9, 17.13, -4.31], ["Nb", 1.92, 13.32, 4.29], ["Nb", 3.79, 15.2, -0.01], ["Nb", 5.71, 17.13, -4.3], ["Nb", 7.61, 19.02, -8.61], ["Nb", 5.71, 13.31, 4.32], ["Nb", 7.64, 15.17, -0.05], ["Nb", 9.51, 17.11, -4.32], ["Nb", 11.41, 15.2, -0.01]]}, "notes_on_the_results": {"doubts": ["The perfect crystal should give zero, but gives 37 µΩ·cm in r²SCAN, 58 µΩ·cm in PBEsol and 57 µΩ·cm in LDA, as the fit can take low transitions between a crystal's own bands for scattering. So the method may not resolve this value, which could be much too high.", "The perfect crystal has few or slow carriers, which so few k-points sample poorly, so with few or weak defects the value may be off severalfold."]}, "run_times": ["relaxations with the learned potential PET-MAD, and not DFT, 4 runs (186 to 192 atoms): 19 to 25 s each on 4 vCPUs (Intel Xeon).", "PBEsol relaxation, in VASP, 4 runs (186 to 192 atoms): 387 to 2,751 s each on 32 vCPUs (AMD EPYC, Intel Xeon).", "r²SCAN single point with optical matrix elements, in VASP, 6 runs (186 to 192 atoms): 1,126 to 7,459 s each on 32 vCPUs (AMD EPYC, Intel Xeon).", "PBEsol single point with optical matrix elements, in VASP, 6 runs (186 to 192 atoms): 732 to 2,010 s each on 32 vCPUs (AMD EPYC, Intel Xeon).", "LDA single point with optical matrix elements, in VASP, 6 runs (186 to 192 atoms): 772 to 1,691 s each on 32 vCPUs (AMD EPYC, Intel Xeon)."]}